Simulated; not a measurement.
{"formula": "Ag2BeGeS4", "space_group": "I-4", "property": "large polarons", "method": {"name": "r²SCAN, by Fröhlich's model and Feynman's solution of it, from the band masses, the Born charges and the vibrations at Γ", "program": "dft", "known_error": "In our tests on six simple semiconductors and halides, the electrons' coupling lay within 20% of the value that follows from measurements in five (listed by Devreese, arXiv:cond-mat/0004497) and was half of it in CuCl (whose measured phonon we took from memory), and holes, edges of d or f bands and compounds of Pb, Bi or Po weren't tested."}, "notes": ["Masses are in electron masses, at the polar phonons' energy from each band edge, and α is the Fröhlich coupling. The model leaves out short-range forces, which can trap a carrier whatever its α.", "The remaining notes are on the crystal's structure and ground state.", "r²SCAN puts Cu's and Ag's filled d levels too high, so such a compound's gap is typically 0.6 to 1.1 eV too narrow, and can close."], "structure": {"cell": {"a": 5.668, "c": 9.839}, "sites": [["Ag", "2a", 0, 0, 0], ["Ag", "2c", 0, 0.5, 0.25], ["Be", "2b", 0, 0, 0.5], ["Ge", "2d", 0, 0.5, 0.75], ["S", "8g", 0.1941, 0.2425, 0.6193]], "relaxed_in": "r²SCAN", "starting_structure": "a calculated one, made by putting other elements into a structure from the Materials Project or the Crystallography Open Database and relaxing it with the learned potential PET-OMat"}, "values": {"electron_frohlich_coupling": 0.429, "electron_polaron_binding_meV": 17, "electron_polaron_mass_m_e": 0.26, "hole_frohlich_coupling": null, "hole_polaron_binding_meV": null, "hole_polaron_mass_m_e": null, "mean_longitudinal_polar_phonon_meV": 40}, "ground_state": {"method": "r²SCAN", "program": "dft", "energy_above_hull_meV_per_atom": 0, "magnetic_order": "none"}, "notes_on_the_results": {"notes": ["ε∞ is 6.46 and ε₀ is 9.08, and 1/ε∞ − 1/ε₀, as a mean over directions, is 0.0448. The longitudinal polar modes that screen most lie between 14 and 67 meV. One mean stands for them only roughly.", "Electrons, at Γ: the conductivity mass is 0.24, and α uses ⟨√m⟩² = 0.24. Summed over the polar modes, α is 0.43, and with a mean phonon of 40 meV the length √(ħ/2mω) is 19.9 Å. The polaron is bound by 17.1 meV, and its mass is 0.26.", "Holes, at Γ: the conductivity mass is 0.77, and α uses ⟨√m⟩² = 0.99. Summed over the polar modes, α is 0.86, and with a mean phonon of 39 meV the length √(ħ/2mω) is 9.9 Å. The polaron is bound by 34.3 meV, and its mass is 0.94. With the band's anisotropy, the coupling is taken to add to the polaron's mass as α = 1.11 would in a round band. By direction and band, the masses run from about 0.33 to 1.8 or more, so one mass stands for them only roughly. None of these numbers for the holes counts as a value, since in r²SCAN another valley, or a flat stretch of the band, lies within 0.05 eV of their edge, and the model leaves that out."]}, "run_times": {"this_property": ["r²SCAN DFPT Γ-point phonons, permittivity and Born charges with their ground state (8 atoms, 5×5×5 k-mesh, 6×6×6 k-mesh for the field's response in a reduced basis): 1.9 min on 16 vCPUs (AMD EPYC).", "r²SCAN single point with band energies, 3 runs (8 atoms, 4×4×4 k-mesh): from 6 s (bands at 25 k-points) to 18 s (bands at 30 k-points) on 4 vCPUs, summing to 32 s.", "Together these used 33 vCPU-minutes."]}}